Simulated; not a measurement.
{"formula": "YCd4O(BO3)3", "space_group": "Cm", "property": "spin–orbit splittings at the band edges", "method": {"name": "r²SCAN with spin–orbit coupling", "program": "dft", "known_error": "In our tests on 11 semiconductors with no atom heavier than tellurium, r²SCAN's split-off energies were typically 5% under the measured ones (in Carrier and Wei, arXiv:cond-mat/0403409), while its gaps are usually too narrow, and its spin splittings have had only one test against measurement (Sakano et al., arXiv:1205.3005)."}, "notes": ["The bands, and so the gap, were made self-consistent with spin–orbit coupling, with no atom moved.", "Coordinates of k are in the reciprocal axes of the conventional cell.", "The remaining notes are on the crystal's structure and ground state.", "The gap in r²SCAN is typically 20 to 30% too narrow, by our tests."], "structure": {"cell": {"a": 7.924, "b": 15.726, "c": 3.491, "beta": 99.99}, "sites": [["Y", "2a", 0.0006, 0, -0.0041], ["Cd", "4b", 0.1401, 0.3882, 0.3351], ["Cd", "4b", 0.2615, 0.184, 0.6337], ["B", "2a", 0.3693, 0, 0.7062], ["B", "4b", 0.4513, 0.3039, 0.0868], ["O", "2a", 0.195, 0, 0.5832], ["O", "2a", 0.8236, 0, 0.4231], ["O", "4b", 0.0879, 0.1417, 0.0681], ["O", "4b", 0.2901, 0.324, 0.8919], ["O", "4b", 0.4556, 0.0763, 0.7671], ["O", "4b", 0.476, 0.2323, 0.3129]], "relaxed_in": "r²SCAN", "starting_structure": "a measured one from the Crystallography Open Database"}, "values": {"r²SCAN_gap_without_the_coupling_eV": 2.66, "r²SCAN_gap_with_the_coupling_eV": 2.66, "valence_top_at": "near k = (0.03, 0.97, −0.01)", "conduction_bottom_at": "Γ", "valence_spin_splitting_meV": 1, "valence_spin_splitting_coefficient_α_eV_Å": 0.05, "conduction_spin_splitting_meV": 0, "conduction_spin_splitting_coefficient_α_eV_Å": "under 0.05"}, "ground_state": {"method": "r²SCAN", "program": "dft", "energy_above_hull_meV_per_atom": 5, "magnetic_order": "none"}, "notes_on_the_results": {"notes": ["Without the coupling, neither edge is a threefold level that lies clear of the other bands, so no split-off energy is given.", "Spins at the valence edge: the band's two branches lie 1.3 meV apart. The edge lies 0.033 Å⁻¹ from the zone-boundary point k = (0, 1, 0), where time reversal makes them meet, and under 1 meV higher than the band there. Near that point they part by 2αk, with a linear coefficient α of 0.05 eV Å along [0 1 0], under 0.05 roughly along [1 0 3], and next to nothing at right angles to both. The spins mix Rashba's pattern with Dresselhaus's. Their component along any one axis makes up at most 89% of their squared length, with each direction of k weighted by its splitting squared. Rashba's pattern makes up 76% of the spins' squared length, with the same weights.", "Spins at the conduction edge: the band's two branches lie within 1 meV of each other. Near Γ they have no splitting that is linear in k, or one with a coefficient under 0.05 eV Å. The fit gives about 0.007, which is too small to be resolved here."]}, "run_times": {"this_property": ["r²SCAN+SOC single point with band energies (18 atoms, 48 k-points, with a search for the band edges over many further k-points): 65 s on 16 vCPUs (Intel Xeon)."]}}